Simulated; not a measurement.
{"formula": "Cu4ZnFeGe2S8", "space_group": "Amm2", "property": "band gap", "method": {"name": "HSE06, without phonons or spin–orbit coupling", "program": "dft", "known_error": "In our tests on 44 magnetic insulators of 3d metals, HSE06 missed the measured gap, mostly an edge of absorption, by 0.7 eV on average, and was usually too wide."}, "notes": ["HSE06 can open a false gap in a magnetic chalcogenide, pnictide or intermetallic compound of V, Cr, Fe, Co or Ni that is really a metal, or make a real gap far too wide: in one of our tests three times the measured one.", "The remaining notes are on the crystal's structure and ground state.", "r²SCAN can choose the wrong magnetic order, or give one to a crystal that really has none."], "structure": {"cell": {"a": 7.487, "b": 7.488, "c": 10.534}, "sites": [["Cu", "8f", 0.2512, 0.2492, 0], ["Zn", "2a", 0, 0, 0.2499], ["Fe", "2b", 0.5, 0, 0.7504], ["Ge", "2a", 0, 0, 0.7513], ["Ge", "2b", 0.5, 0, 0.2488], ["S", "4c", 0.2459, 0, 0.8761], ["S", "4c", 0.258, 0, 0.3769], ["S", "4d", 0, 0.2422, 0.6224], ["S", "4e", 0.5, 0.2457, 0.1248]], "relaxed_in": "r²SCAN", "starting_structure": "a calculated one from the Materials Project"}, "values": {"band_gap_eV": 1.87, "gap_type": null, "least_direct_gap_eV": null}, "ground_state": {"method": "r²SCAN", "program": "dft", "energy_above_hull_meV_per_atom": 2, "band_gap_eV": 0.88, "magnetic_order": "antiferromagnetic"}, "notes_on_the_results": {"notes": ["Whether the gap is direct is left open, since the calculated cell, of 32 atoms, is nearly 4 copies of a smaller one, whose bands it folds together."]}, "run_times": {"this_property": ["HSE06 single point with band energies (32 atoms, 18 k-points, bands at 7 k-points, spin-polarised): 3.2 min on 32 vCPUs (AMD EPYC)."]}}